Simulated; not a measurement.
{"formula": "Mo3Fe8Ru", "space_group": "P3m1", "property": "magnetic ground state among collinear orders", "method": {"name": "r²SCAN", "program": "dft", "known_error": "On metals of V to Ni other than oxides and halides in our tests, it told rightly whether a magnet has a net moment or is an antiferromagnet in 82 of 96, made strong magnets' net moments 14% too large on average, and gave moments to 13 of 22 that have no magnetic order. Its competing phases and elements may have used any of our builds. Put on one zero, their energies agreed within 0.13 meV per atom in nine of ten, but about one magnetic run in fifty ended in another state."}, "notes": ["The moments are spins alone, and a site's is that within a sphere whose radius is about 0.4 of its atom's shortest bond.", "A label such as Mo1 counts that element's sites, in the structure's order.", "Moments that are too large can reverse the polarisation's sign, as they do in iron.", "r²SCAN puts the magnetic metals Cr, Fe and Co too low in energy beside many of their compounds, so one that has been made can seem unstable, most of all where that element is among its competing phases.", "In our tests r²SCAN made most magnetic metals' net moments too large, a few by over half. A weak moment can be several times too large, and even a large one may not be real."], "caution": "Some of these results are doubtful; see the notes after them.", "values": {"magnetic_order": "ferromagnetic", "kind_of_order_is_decided_in_this_method": true, "net_moment_μB_per_formula_unit": 21.7, "magnetisation_T": 1.63, "site_moments_μB": {"Mo1": -0.38, "Mo2": 0.24, "Mo3": -0.06, "Fe1": 2.77, "Fe2": 2.68, "Fe3": 2.7, "Fe4": 2.75, "Ru": 1.0}, "spin_polarisation_at_fermi_level_percent": -40, "list_of_orders": [{"order": "parallel spins", "energy_meV_per_magnetic_atom": 0}, {"order": "spins opposed in none of the Fe2–Fe4 pairs at 2.39 Å, none of the Fe2–Fe3 pairs at 2.39 Å, all of the Fe1–Fe3 pairs at 2.41 Å and none of the Fe1–Fe4 pairs at 2.42 Å", "energy_meV_per_magnetic_atom": 14.1}, {"order": "spins opposed in none of the Fe2–Fe4 pairs at 2.39 Å, none of the Fe2–Fe3 pairs at 2.39 Å, none of the Fe1–Fe3 pairs at 2.41 Å and all of the Fe1–Fe4 pairs at 2.42 Å", "energy_meV_per_magnetic_atom": 32}]}, "structure": {"cell": {"a": 4.796, "c": 7.771}, "sites": [["Mo", "1a", 0, 0, 0], ["Mo", "1a", 0, 0, 0.3731], ["Mo", "1b", "1/3", "2/3", 0.4987], ["Fe", "1c", "2/3", "1/3", 0.4358], ["Fe", "1c", "2/3", "1/3", 0.9362], ["Fe", "3d", 0.4968, 0.5032, 0.1846], ["Fe", "3d", 0.8363, 0.1637, 0.6883], ["Ru", "1b", "1/3", "2/3", 0.8774]], "relaxed_in": "r²SCAN", "starting_structure": "a calculated one from the Alexandria database"}, "ground_state": {"method": "r²SCAN", "program": "dft", "energy_above_hull_meV_per_atom": 155}, "notes_on_the_results": {"notes": ["By their coarse meshes of k-points, the list's energies can be several meV off.", "The polarisation is averaged over about 0.1 eV, and is negative since it favours the minority spin.", "The opposed moments on Mo are too small to count in the order's name, and over 0.5 μB they would make it ferrimagnetic.", "This is the lowest state found from 34 collinear starts. The list's distances and energies, per Fe, are from rougher runs with fewer k-points, on the structure relaxed from parallel spins. With the two compared states relaxed and with the full k-points, the best other state lies 6.9 meV per Fe higher. The list leaves out further states, from +35 up.", "The ground state leaves out spin–orbit coupling, which is strong on Ru, and can change or remove the moments, and with them the order and any gap."]}}